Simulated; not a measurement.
{"formula": "In5Ga3", "space_group": "Cmmm", "property": "plasma frequency and Fermi velocity", "method": {"name": "r²SCAN", "program": "The DFT code and BoltzTraP2 26.3.1", "known_error": "In our tests on 28 metals, its plasma frequencies missed the measured ones by 13% in the median and were mostly too high, most of all in the magnets Fe and FeSn, at 1.7 and 2.6 times the measured."}, "notes": ["BoltzTraP2 interpolated the bands from 10236 irreducible k-points. The sums over the Fermi surface are at 300 K, without spin–orbit coupling. The plasma frequency is Drude's, unscreened. All electrons are taken to have one mean free path λ, which isn't calculated. Correlations that make electrons heavier are left out."], "structure": {"cell": {"a": 4.338, "b": 4.711, "c": 18.147}, "sites": [["In", "2a", 0, 0, 0], ["In", "4k", 0, 0, 0.2821], ["In", "4l", 0, 0.5, 0.1413], ["Ga", "2d", 0, 0, 0.5], ["Ga", "4l", 0, 0.5, 0.403]], "relaxed_in": "r²SCAN", "starting_structure": "a calculated one from the Alexandria database"}, "values": {"plasma_frequency_eV": 9.43, "rms_fermi_velocity_1e5_m_per_s": 13.7, "resistivity_times_mean_free_path_1e-16_ohm_m2": 8.17, "lowest_plasma_frequency_eV": 8.89, "highest_plasma_frequency_eV": 9.71, "resistivity_times_mean_free_path_along_best_axis_1e-16_ohm_m2": 7.61, "resistivity_times_mean_free_path_along_worst_axis_1e-16_ohm_m2": 9.4}, "ground_state": {"method": "r²SCAN", "program": "dft", "energy_above_hull_meV_per_atom": 78, "magnetic_order": "none"}, "notes_on_the_results": {"notes": ["The plasma frequency is 9.71 eV along a, 9.65 along b and 8.89 along c, with a root mean square of 9.43. On their own k-mesh, these sums have 0.42 states per eV and atom at the Fermi level.", "The resistivity times λ is 7.61 × 10⁻¹⁶ Ω m² along b, 7.74 along a and 9.40 along c, with a harmonic mean of 8.17."]}, "run_times": {"this_property": ["r²SCAN single point with band energies (8 atoms, 288 k-points, bands at 97 k-points): 20 s on 4 vCPUs (AMD EPYC).", "r²SCAN single point with band energies, 15 runs (8 atoms, 288 k-points): from 10 s (bands at 576 k-points) to 52 s (bands at 1,850 k-points) on 16 vCPUs (AMD EPYC), summing to 6.8 min.", "BoltzTraP2, band interpolation and Boltzmann transport, 4 runs (8 atoms, 10 bands): from 15 s (222 irreducible k-points) to 24 s (1,389 irreducible k-points) on 4 vCPUs (Intel Xeon), summing to 77 s.", "BoltzTraP2, band interpolation and Boltzmann transport, 2 runs (8 atoms, 10 bands): 56 s (3,700 irreducible k-points) and 8.3 min (10,236 irreducible k-points) on 32 vCPUs (AMD EPYC).", "Together these used 6.8 vCPU-hours."]}}